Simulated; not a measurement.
{"formula": "Rb2CaUS4", "space_group": "P2/m", "property": "refractive index and optical absorption", "method": {"name": "r²SCAN+rVV10 by independent particles, moved to HSE06's gap, without excitons, local fields, phonons or spin–orbit coupling", "program": "dft", "known_error": "We have no test on magnets, and in our tests on 54 other crystals with direct gaps over 1.2 eV, it missed the refractive index measured below the gap by 3% on average."}, "notes": ["Spin–orbit coupling, which is left out, splits a partly filled f shell, and may change the gap and this spectrum markedly.", "The onsets share the error of HSE06's gap. We have no test on such magnets, and in our tests on four magnetic dioxides of actinides HSE06 missed the measured gap by 0.3 eV on average.", "Coordinates of k are in the reciprocal axes of the conventional cell.", "The remaining notes are on the crystal's structure and ground state.", "A partly filled 5f shell has several states in r²SCAN, and a calculation can end in one that is up to 0.1 eV per atom above the lowest, with another gap and another ranking of the magnetic orders.", "The ground state's moments on uranium are the spins alone, without the orbital moments that spin–orbit coupling brings. The real moments on uranium, and their order, may be quite different, or they may vanish.", "r²SCAN puts the filled 5f levels of uranium too high and the empty ones too low, so the real gap may be much wider than r²SCAN's.", "r²SCAN+rVV10 can choose the wrong magnetic order, or give one to a crystal that really has none."], "caution": "Some of these results are doubtful; see the notes after them.", "values": {"refractive_index_at_long_wavelengths": 2.05, "electronic_permittivity": 4.2, "refractive_index_at_589_nm": 2.13, "refractive_index_at_589_nm_by_polarisation": {"at 40° from c": 2.02, "at 23° from a": 2.13, "along b": 2.23}, "birefringence_at_long_wavelengths": 0.142, "birefringence_at_589_nm": 0.207, "abbe_number": null, "onset_of_direct_absorption_at_1_per_μm_eV": 2.88, "onset_above_band_gap_eV": 0.33, "onset_of_direct_absorption_at_10_per_μm_eV": 3.31, "direct_absorption_at_589_nm_per_μm": 0, "efficiency_of_an_ideal_solar_cell_0.5_μm_thick_by_direct_absorption_percent": 5.2}, "structure": {"cell": {"a": 7.075, "b": 4.156, "c": 7.932, "beta": 107.4}, "sites": [["Rb", "1a", 0, 0, 0], ["Rb", "1e", 0.5, 0.5, 0], ["Ca", "1f", 0, 0.5, 0.5], ["U", "1g", 0.5, 0, 0.5], ["S", "2m", 0.2483, 0, 0.6934], ["S", "2n", 0.2786, 0.5, 0.3055]], "relaxed_in": "r²SCAN+rVV10", "starting_structure": "a calculated one from the Alexandria database"}, "ground_state": {"method": "r²SCAN+rVV10", "program": "dft", "energy_above_hull_meV_per_atom": 0, "magnetic_order": "ferromagnetic", "kind_of_order_is_decided_in_this_method": false}, "notes_on_the_results": {"notes": ["Every transition is moved up by 1.89 eV, which makes the least direct gap 2.62 eV, as in HSE06. The band gap in HSE06 is 2.54 eV, and without phonons nothing is absorbed between the two.", "The transition across r²SCAN+rVV10's least direct gap, at the zone-boundary point k = (0.5, 0, −0.5), is forbidden or nearly so: its Kane energy 2|p|²/m is under 0.01 eV. The first transition at that point whose mean Kane energy is 1 eV or more lies 3.00 eV higher.", "Some polarisation reaches 1 per μm at 2.85 eV, and at 3.12 eV all of them do, a spread of 0.27 eV. The first polarisation lies along b and the last nearly perpendicular to the ab plane, 90° apart.", "Up to 10 eV, the mean ε₂, smoothed by 0.1 eV, has peaks of 1.7 at 3.4 eV, 4.6 at 5.8 eV and 4.5 at 6.7 eV.", "The mean index rises by 0.0799 from 656 to 486 nm, for an Abbe number of 14.2, which doesn't count, since the crystal absorbs at or near those wavelengths.", "Sunlight (AM1.5G) offers 5.7 mA/cm² above the band gap of 2.54 eV, of which a film 500 nm thick on a mirror, with no reflection at its front, absorbs 2.6 by direct transitions. With only the radiative loss of a perfect absorber with that gap, a film's efficiency would be 5.2%. That is as uncertain as the absorption near the edge.", "The shift exceeds the gap that it corrects, so the strength of the absorption near the edge is uncertain. Where that absorption is strong, the index is uncertain too, even at long wavelengths. In a magnet one shift for all transitions is crude, and those within an ion's own shell, which colour many such crystals, are missing. With uranium, spin–orbit coupling could lower the edge by anything from almost nothing to about 1.2 eV, and no value from this spectrum is corrected for that. If p, d or f levels of uranium form a band edge, spin–orbit coupling mixes them, which can brighten a weak or forbidden transition, though not one that parity forbids, and can shrink the spread between polarisations. r²SCAN+rVV10 misplaces the f levels of uranium, so the transitions from or to them are unreliable.", "The remaining notes are on the crystal's structure and ground state.", "The magnetic order is undecided, since the lowest states are too close to rank with confidence."]}, "run_times": {"this_property": ["HSE06 single point with band energies, 2 runs (8 atoms, 45 k-points, bands at 10 k-points, spin-polarised): 6.1 to 10 min each on 16 vCPUs (Intel Xeon).", "PBEsol+U single point, 3 runs (8 atoms, 12 k-points, spin-polarised): 13 to 52 s each on 4 vCPUs (Intel Xeon), summing to 1.7 min.", "PBEsol+U search for the lowest filling of the orbitals (8 atoms, 12 k-points, spin-polarised, light settings): 3.4 min on 4 vCPUs (Intel Xeon).", "r²SCAN+rVV10 single point with independent-particle optics, 2 runs (8 atoms, 200 k-points, spin-polarised): 57 s (1 k-point for the optics, 30 empty bands) and 5.2 min (58 empty bands, k·p interpolation between the k-points) on 16 vCPUs (Intel Xeon).", "Together these used 6.3 vCPU-hours."]}}